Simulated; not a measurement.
{"formula": "ScIn2S4", "space_group": "Imma", "property": "electric field gradients and quadrupole couplings", "method": {"name": "r²SCAN", "program": "dft", "known_error": "In our tests on 74 crystals, 83 quadrupole couplings of various elements lay typically 10% from the measured ones, and within 25% four times in five, though small ones can be far off."}, "notes": ["The gradients are for atoms at rest. Vzz is the tensor's principal value of largest size. A coupling is the size of eQVzz/h, for the isotope's tabulated quadrupole moment Q (Stone, IAEA, INDC(NDS)-0833, 2021). A site's number counts its element's sites in the structure's order.", "Spin–orbit coupling is left out, which can move the gradients at and beside In. In our tests it moved some heavy elements' by next to nothing, and Bi's in Bi₂Se₃ by over half."], "caution": "Some of these results are doubtful; see the notes after them.", "structure": {"cell": {"a": 7.654, "b": 7.735, "c": 11.039}, "sites": [["Sc", "4c", 0.25, 0.25, 0.25], ["In", "4a", 0, 0, 0], ["In", "4e", 0, 0.25, 0.625], ["S", "8h", 0, 0.0209, 0.2423], ["S", "8i", 0.2356, 0.25, 0.0147]], "relaxed_in": "r²SCAN", "starting_structure": "a calculated one from the Alexandria database"}, "values": {"sites": {"Sc": {"Vzz_1e21_V_per_m2": -1.09, "asymmetry": 0.07, "isotope": "45Sc", "quadrupole_coupling_size_MHz": 5.78, "highest_NQR_line_MHz": 1.24}, "In1": {"Vzz_1e21_V_per_m2": -2.1, "asymmetry": 0.83, "Vzz_axis": "at 44° to its shortest bond (to S)", "isotope": "115In", "quadrupole_coupling_size_MHz": 39.2, "highest_NQR_line_MHz": 6.15}, "In2": {"Vzz_1e21_V_per_m2": 1.8, "asymmetry": 0.09, "Vzz_axis": "along a", "isotope": "115In", "quadrupole_coupling_size_MHz": 33.5, "highest_NQR_line_MHz": 5.58}, "S1": {"Vzz_1e21_V_per_m2": 8.15, "asymmetry": 0.56, "isotope": "33S", "quadrupole_coupling_size_MHz": 13.7, "highest_NQR_line_MHz": 7.19}, "S2": {"Vzz_1e21_V_per_m2": 6.66, "asymmetry": 0.81, "isotope": "33S", "quadrupole_coupling_size_MHz": 11.2, "highest_NQR_line_MHz": 6.17}}}, "ground_state": {"method": "r²SCAN", "program": "dft", "energy_above_hull_meV_per_atom": 83, "magnetic_order": "none"}, "notes_on_the_results": {"notes": ["By Löwdin's projections, In1's p orbital along the axis of Vzz holds 0.51 electrons, and the two across it 0.50 each on average; In2's p orbital along the axis of Vzz holds 0.45 electrons, and the two across it 0.48 each on average. These counts move charge from anions to cations, so they compare only between sites with like neighbours, and to about 0.03 electron. In our tests an imbalance of under 0.2 electron followed the gradient poorly.", "At Sc, S1 and S2, a coarser mesh of k-points may change the gradient by up to a quarter, or by 0.04 × 10²¹ V/m² where it is small.", "Where the asymmetry is near 1, Vzz's sign and axis say little."]}, "run_times": {"this_property": ["r²SCAN single point with electric field gradients, 2 runs (14 atoms): 12 s (300 k-points) and 17 s (576 k-points) on 16 vCPUs (AMD EPYC).", "r²SCAN single point (14 atoms, 300 k-points): 15 s on 16 vCPUs (AMD EPYC).", "Together these used 12 vCPU-minutes."]}}